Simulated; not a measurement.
{"formula": "Al2Si2O5(OH)4", "space_group": "Cc", "property": "relaxed structure and formation energy", "method": {"name": "r²SCAN+rVV10", "program": "dft", "known_error": "On layered crystals in our tests, it missed measured formation enthalpies by 0.08 eV per atom and volumes by 1.9% on average. Its competing phases and elements may have used any of our builds. Put on one zero, their energies agreed within 0.13 meV per atom in nine of ten, but about one magnetic run in fifty ended in another state."}, "notes": ["The hull is built from a list of measured and predicted phases of these elements, in the same method. Most of those were relaxed by a learned potential and then loosely by DFT, which in a few left the potential's cell as it was.", "The formation energy leaves out zero-point energy, which matters with so much hydrogen.", "A label such as Al1 counts that element's sites, in the structure's order.", "The gap in r²SCAN+rVV10 is typically 20 to 30% too narrow, by our tests."], "values": {"formation_energy_eV_per_atom": -2.462, "energy_above_hull_meV_per_atom": 10, "cohesive_energy_eV_per_atom": 5.53, "band_gap_eV": 5.75, "gap_is_direct": false, "least_direct_gap_eV": 5.85, "density_g_per_cm3": 2.64, "volume_Å3_per_atom": 9.56, "magnetic_order": "none", "dimensions_of_bonding": 2, "is_polar": true, "nearest_neighbours_Å": {"H–O": 0.96, "Si–O": 1.6, "Al–O": 1.85}, "neighbours": {"Al1 and Al2": "6 O at 1.85 to 2.01 Å [AlO₆ octahedron, angles 76 to 98°]", "H1 and H2": "1 O at 0.96 Å, facing 1 O at 1.93 Å (O–H···O 164°)", "H3": "1 O at 0.96 Å, facing 1 O at 2.18 Å (O–H···O 148°)", "H4": "1 O at 0.97 Å, facing 1 O at 2.61 Å (O–H···O 140°)", "Si1 and Si2": "4 O at 1.60 to 1.63 Å [SiO₄ tetrahedron, angles 105 to 114°]", "O1, O4, O5 and O6": "1 H at 0.96 to 0.97 Å and 2 Al at 1.85 to 1.93 Å (Al–O–Al 99 to 108°)", "O2, O3 and O9": "2 Si at 1.62 to 1.63 Å (129 to 140° apart)", "O7 and O8": "1 Si at 1.60 Å and 2 Al at 1.94 to 2.01 Å"}, "shortest_distances_of_other_pairs_Å": {"Si–Si": 2.94, "Al–Al": 2.94, "Al–Si": 3.15}, "lowest_mixture_of_other_formulas": [{"formula": "Al(OH)3", "space_group": "P2_12_12_1", "share_of_atoms": 0.412, "formation_energy_eV_per_atom": -1.926, "structure_is_from": "the Materials Project"}, {"formula": "SiO2", "space_group": "P3_221", "share_of_atoms": 0.353, "formation_energy_eV_per_atom": -3.055, "structure_is_from": "the Materials Project"}, {"formula": "AlO(OH)", "space_group": "Pnma", "share_of_atoms": 0.235, "formation_energy_eV_per_atom": -2.55, "structure_is_from": "the Materials Project"}], "energy_above_that_mixture_meV_per_atom": 10}, "measured": ["Measured at an unlisted temperature: a = 5.138 Å, b = 8.918 Å, c = 14.389 Å and β = 96.74° (Neues Jahrbuch für Mineralogie, Monatshefte, page 19, 1986; COD 9013939). The relaxed volume is 0.8% smaller. In the measured cell, the relaxed fractional coordinates put every atom but H within 0.06 Å of its measured place, and every H within 0.27 Å. A measured place of H is often rough, above all where it was found with X-rays, which hardly see H and put it too near the atom that it is bonded to.", "Measured: density 2.6 g/cm³ (nacrite, specific gravity).", "Measured: density 2.6 g/cm³ (dickite, 298 K, X-ray).", "Measured: density 2.59 g/cm³ (dickite).", "Measured: formation enthalpy -4097 kJ/mol (dickite).", "Measured: formation enthalpy -4104 kJ/mol (powder, 298 K, drop-solution calorimetry in lead borate).", "Measured: volume 9.76 Å³/atom (diffraction).", "Measured: volume 9.63 Å³/atom (diffraction).", "Measured: volume 9.67 Å³/atom (diffraction)."], "structure": {"cell": {"a": 5.14, "b": 8.928, "c": 14.252, "beta": 96.56}, "sites": [["Al", "4a", 0, 0.0846, 0], ["Al", "4a", 0.0053, 0.2503, 0.499], ["H", "4a", 0.1226, 0.2459, 0.8694], ["H", "4a", 0.1421, 0.0803, 0.3716], ["H", "4a", 0.1085, 0.4427, 0.3748], ["H", "4a", 0.4311, 0.1784, 0.574], ["Si", "4a", 0.4069, 0.1009, 0.1923], ["Si", "4a", 0.4194, 0.4296, 0.1932], ["O", "4a", 0.099, 0.0817, 0.4356], ["O", "4a", 0.1523, 0.4939, 0.2282], ["O", "4a", 0.1602, 0.0327, 0.2406], ["O", "4a", 0.173, 0.3913, 0.4317], ["O", "4a", 0.1742, 0.2262, 0.9353], ["O", "4a", 0.3374, 0.2719, 0.5755], ["O", "4a", 0.3422, 0.1108, 0.0799], ["O", "4a", 0.4114, 0.4209, 0.0805], ["O", "4a", 0.4651, 0.2642, 0.2402]], "relaxed_in": "r²SCAN+rVV10", "before_relaxation": {"source": "a measured one from the Crystallography Open Database", "space_group": "Cc", "cell": {"a": 5.138, "b": 8.918, "c": 14.389, "beta": 96.74}, "sites": [["Al", "4a", 0, 0.0824, 0], ["Al", "4a", 0.0047, 0.2526, 0.4993], ["H", "4a", 0.1253, 0.233, 0.8819], ["H", "4a", 0.1303, 0.069, 0.3829], ["H", "4a", 0.1363, 0.451, 0.3849], ["H", "4a", 0.3973, 0.2, 0.5739], ["Si", "4a", 0.407, 0.0984, 0.1902], ["Si", "4a", 0.4206, 0.427, 0.1908], ["O", "4a", 0.0966, 0.0842, 0.4356], ["O", "4a", 0.1548, 0.4931, 0.2239], ["O", "4a", 0.1629, 0.028, 0.2373], ["O", "4a", 0.1706, 0.3942, 0.433], ["O", "4a", 0.1747, 0.223, 0.9354], ["O", "4a", 0.3359, 0.2757, 0.5741], ["O", "4a", 0.3407, 0.1091, 0.0789], ["O", "4a", 0.414, 0.4183, 0.0793], ["O", "4a", 0.4618, 0.2619, 0.2371]]}}, "notes_on_the_results": {"notes": ["DFT reaches this structure both by itself and after a learned potential has taken the relaxation's first steps. No distortion of lower symmetry was looked for, except any that an order of spins or orbitals brings, so the crystal may be unstable against one.", "Through its 6 O, each Al shares edges with 3 Al, and corners with 2 Si. Through its 4 O, each Si shares corners with 2 Al and 3 Si (Si–O–Si 129 to 140°).", "The strongest bonds, judged by their lengths, form layers, and the shortest contact between those is H–O at 1.93 Å. Between atoms other than H it is O–O at 2.87 Å.", "The formation energy is relative to fcc Al, H₂ molecules, diamond Si and O₂ molecules.", "The Al(OH)₃ in the mixture lies 12 meV per atom below a measured form, which is in space group P2_1/c (COD 1200016).", "Another structure of this formula, one from the Materials Project in space group P1, is level with the crystal, and has nearly the same volume.", "The relaxed crystal is itself among the listed phases, one from the Materials Project, and the Materials Project or the COD lists a sample in its space group.", "No moments survive from a start with parallel spins.", "The band gap is indirect, from the zone-boundary point k = (0.5, 0.5, −0.5) to Γ. The least direct gap lies at Γ. Here k is in the reciprocal axes of the conventional cell."]}, "run_times": {"relaxation_and_ground_state": ["The learned potential PET-MAD, first guess at the structure, which DFT may not use (34 atoms): 17 s on 4 vCPUs (Intel Xeon).", "r²SCAN+rVV10 single point, 2 runs (34 atoms, 30 k-points, spin-polarised): 11 to 13 s each on 16 vCPUs (AMD EPYC).", "r²SCAN+rVV10 relaxation, 3 runs (34 atoms): from 15 s (24 k-points, 7 steps) to 29 s (30 k-points, 12 steps) on 16 vCPUs (AMD EPYC), summing to 63 s.", "r²SCAN+rVV10 single point with band energies, 2 runs (34 atoms, 30 k-points): 13 s (bands at 35 k-points) and 30 s (bands at 79 k-points) on 16 vCPUs (AMD EPYC).", "Together these used 36 vCPU-minutes."]}}